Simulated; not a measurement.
{"formula": "CaHfGe2O7", "space_group": "C2", "property": "relaxed structure and formation energy", "method": {"name": "r²SCAN", "program": "dft", "known_error": "On oxides and halides in our tests, it missed measured formation enthalpies by 0.07 eV per atom and volumes by 1% on average. Its competing phases and elements may have used any of our builds. Put on one zero, their energies agreed within 0.13 meV per atom in nine of ten, but about one magnetic run in fifty ended in another state."}, "notes": ["A learned potential took the relaxation's first steps, and DFT finished it. No distortion of lower symmetry was looked for, except any that an order of spins or orbitals brings, so the crystal may be unstable against one.", "The values with spin–orbit coupling rest on a further run, with no atom moved. All the others leave it out.", "The hull is built from a list of measured and predicted phases of these elements, in the same method. Most of those were relaxed by a learned potential and then loosely by DFT, which in a few left the potential's cell as it was.", "In our tests the cohesive energies of 22 transition metals missed by 0.4 eV per atom on average, and a compound carries its elements' errors in proportion.", "A label such as O1 counts that element's sites, in the structure's order.", "The formation energy is relative to fcc Ca, hcp Hf, diamond Ge and O₂ molecules.", "Our list of phases has no other structure of this formula, so none was compared.", "The gap in r²SCAN is typically 20 to 30% too narrow, by our tests."], "structure": {"cell": {"a": 6.995, "b": 8.765, "c": 4.871, "beta": 101.55}, "sites": [["Ca", "2a", 0, 0, 0], ["Hf", "2a", 0, 0.6055, 0], ["Ge", "4c", 0.2196, 0.2814, 0.42], ["O", "2b", 0, 0.2098, 0.5], ["O", "4c", 0.1109, 0.7907, 0.2673], ["O", "4c", 0.1874, 0.4514, 0.2303], ["O", "4c", 0.2299, 0.6336, 0.7959]], "relaxed_in": "r²SCAN", "before_relaxation": {"source": "a calculated one from the Open Quantum Materials Database", "space_group": "C2", "cell": {"a": 6.991, "b": 8.777, "c": 4.86, "beta": 101.51}, "sites": [["Ca", "2a", 0, 0, 0], ["Hf", "2a", 0, 0.6059, 0], ["Ge", "4c", 0.219, 0.2811, 0.4194], ["O", "2b", 0, 0.2045, 0.5], ["O", "4c", 0.109, 0.7916, 0.2668], ["O", "4c", 0.1857, 0.4528, 0.2316], ["O", "4c", 0.2317, 0.6335, 0.8005]]}}, "values": {"formation_energy_eV_per_atom": -2.7, "energy_above_hull_meV_per_atom": 0, "cohesive_energy_eV_per_atom": 5.98, "band_gap_eV": 4.74, "gap_is_direct": true, "least_direct_gap_eV": 4.74, "density_g_per_cm3": 5.4, "volume_Å3_per_atom": 13.3, "magnetic_order": "none", "formation_energy_with_spin_orbit_eV_per_atom": -2.699, "band_gap_with_spin_orbit_eV": 4.74, "least_direct_gap_with_spin_orbit_eV": 4.74, "dimensions_of_bonding": 3, "is_polar": true, "nearest_neighbours_Å": {"Ge–O": 1.73, "Hf–O": 2.05, "Ca–O": 2.28}, "neighbours": {"Ca": "8 O (4 at 2.28 to 2.29, 2 at 2.68 and 2 at 3.05 Å)", "Hf": "6 O (2 at 2.05, 2 at 2.07 and 2 at 2.13 Å) [HfO₆ octahedron, angles 81 to 107°]", "Ge": "4 O at 1.73 to 1.77 Å [GeO₄ tetrahedron, angles 99 to 115°]", "O1": "2 Ge at 1.77 Å (139° apart) and 2 Ca at 3.05 Å", "O2 and O4": "1 Ge at 1.73 to 1.75 Å, 1 Hf at 2.07 to 2.13 Å and 1 Ca at 2.28 to 2.29 Å", "O3": "1 Ge at 1.74 Å, 1 Hf at 2.05 Å (Ge–O–Hf 148°) and 1 Ca at 2.68 Å"}, "shortest_distances_of_other_pairs_Å": {"Ge–Ge": 3.32, "Ca–Ge": 3.37, "Ca–Hf": 3.46, "Hf–Ge": 3.46}, "lowest_mixture_of_other_formulas": [{"formula": "CaGe2O5", "space_group": "Pbam", "share_of_atoms": 0.727, "formation_energy_eV_per_atom": -2.285, "structure_is_from": "the Materials Project"}, {"formula": "HfO2", "space_group": "P2_1/c", "share_of_atoms": 0.273, "formation_energy_eV_per_atom": -3.802, "structure_is_from": "the Materials Project"}], "energy_above_that_mixture_meV_per_atom": -1}, "notes_on_the_results": {"notes": ["Through its 8 O, Ca shares edges with 3 Hf and 2 Ge, and corners with 2 Ca and 6 Ge. Through its 6 O, Hf shares edges with 3 Ca, and corners with 6 Ge. Through its 4 O, Ge shares an edge with 1 Ca, and corners with 3 Ca, 3 Hf and 1 Ge (Ge–O–Ge 139°).", "The CaGe₂O₅ in the mixture lies 2 meV per atom below a measured form, which is in space group P-1 (COD 8103645).", "The relaxed crystal is itself among the listed phases, one from OQMD.", "No moments survive from a start with parallel spins.", "The band gap is direct, at Γ."]}, "run_times": {"relaxation_and_ground_state": ["The learned potential PET-MAD, first guess at the structure, which DFT may not use (11 atoms): 21 s on 4 vCPUs (AMD EPYC).", "r²SCAN single point, 3 runs (11 atoms): from 8 s (48 k-points) to 25 s (288 k-points) on 4 vCPUs (AMD EPYC), summing to 51 s.", "r²SCAN relaxation (11 atoms, 75 k-points, 5 steps): 17 s on 4 vCPUs (AMD EPYC).", "r²SCAN single point with band energies (11 atoms, 75 k-points, bands at 131 k-points): 11 s on 16 vCPUs (AMD EPYC).", "r²SCAN single point with band energies (11 atoms, 75 k-points, bands at 5 k-points): 9 s on 4 vCPUs (AMD EPYC).", "r²SCAN+SOC single point with band energies (11 atoms, 48 k-points, bands at 10 k-points): 11 s on 16 vCPUs (AMD EPYC).", "Together these used 12 vCPU-minutes."]}}